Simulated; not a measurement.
{"formula": "SrCaPbBr6", "space_group": "P4_2nm", "property": "orbital make-up of the electronic states", "method": {"name": "r²SCAN+rVV10, with Löwdin's projections of the states", "program": "our DFT code", "known_error": "In our tests on 61 crystals, our DFT code and VASP agreed within 0.05 eV on a centre and 1 point on a share nine times in ten, but another choice of orbitals often changes a share by 10 to 60% of itself, and typically moves a centre by 0.1 eV, or by 0.3 for an early metal's d and 0.7 for a metal's p."}, "notes": ["Our DFT code projects the states on free atoms' orbitals, made orthogonal by Löwdin's method, and our own script averages over energy, so counts and shares are approximate.", "A shell's centre is the mean energy of the middle 80% of its filled states, over all its element's atoms, and its marks are the means around their 10% and 90% points. Its count includes its share of the bonds, so a formally empty shell has one too.", "Energies are from the valence-band top, and states are counted down to −17 eV. A shell may have gaps between its marks, so its centre is a mean and needn't be a level. Weight in a distant band can pull a mark far out, and the centre too.", "The shares of the highest filled and the lowest empty state are means over any states that are degenerate with them. Those within 0.3 eV can differ, since a flatter band nearby can outweigh that state.", "The rest of the states lies in shells that aren't named, such as most elements' outer s, or in no orbital, as between the atoms. Most metals' empty p shells aren't projected on, so their neighbours' counts and shares take in part of that weight.", "The empty d shells of Sr and Ca are projected on for the shares, and not for the counts.", "The d shells of Sr and Ca are wide enough to take in part of the neighbours' states, so their weight in the filled states can be too high.", "These states are calculated without spin–orbit coupling, which would split Br 4p and Pb 6p.", "The remaining notes are on the crystal's structure and ground state.", "Without spin–orbit coupling, the gap in r²SCAN+rVV10 of a halide of Tl or Pb is typically about 10% too narrow.", "With spin–orbit coupling a gap in r²SCAN+rVV10 is usually too narrow, so it needn't be nearer the real one than the gap without."], "values": {"filled_shells": {"Pb 6s": {"electrons_per_atom": 2.0, "centre_eV": -6.11, "lower_mark_eV": -7.4, "upper_mark_eV": -0.3}, "Pb 6p": {"electrons_per_atom": 1.3, "centre_eV": null, "lower_mark_eV": null, "upper_mark_eV": -1.7}, "Br 4p": {"electrons_per_atom": 5.7, "centre_eV": -1.36, "lower_mark_eV": -2.4, "upper_mark_eV": -0.5}}, "shares_within_0.3_eV_of_the_valence_band_top_percent": {"Br 4p": 80, "Pb 6s": 15, "Sr 4d": 2, "Ca 3d": 1, "the rest": 1}, "shares_within_0.3_eV_of_the_conduction_band_bottom_percent": {"Pb 6p": 67, "Br 4p": 11, "Ca 3d": 7, "Sr 4d": 4, "the rest": 12}, "shares_of_the_highest_filled_state_percent": {"Br 4p": 81, "Pb 6s": 16, "Sr 4d": 1, "Ca 3d": 1, "the rest": 1}, "shares_of_the_lowest_empty_state_percent": {"Pb 6p": 63, "Ca 3d": 10, "Br 4p": 7, "Sr 4d": 7, "the rest": 13}}, "structure": {"cell": {"a": 6.951, "c": 13.547}, "sites": [["Sr", "2a", 0, 0, 0], ["Ca", "2a", 0, 0, 0.3338], ["Pb", "2a", 0, 0, 0.6673], ["Br", "4c", 0.1932, 0.1932, 0.4938], ["Br", "4c", 0.1943, 0.1943, 0.1739], ["Br", "4c", 0.2056, 0.2056, 0.8332]], "relaxed_in": "r²SCAN+rVV10", "starting_structure": "a calculated one from the Alexandria database"}, "ground_state": {"method": "r²SCAN+rVV10", "program": "our DFT code", "energy_above_hull_meV_per_atom": 45, "magnetic_order": "none"}, "notes_on_the_results": {"notes": ["Part of Pb 6p lies far down, among the s bands, which pull its lower mark down to −13.5 eV, and can pull its centre too, which comes out at −3.68 eV, so neither is given as a value."]}, "run_times": {"this_property": ["Our DFT code, r²SCAN+rVV10 single point with density of states, 2 runs (18 atoms, 48 k-points, 256-point k-mesh for the density of states): 33 to 74 s each on 16 vCPUs.", "Of these, the runs added for the analysis of the shells (methods run: r²SCAN+rVV10) used 20 vCPU-minutes.", "Of these, the runs added for the analysis of the band edges (methods run: r²SCAN+rVV10) used 8.8 vCPU-minutes.", "A calculation may also rest on runs that weren't added for it."]}}